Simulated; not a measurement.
{"formula": "NaAuSe2", "space_group": "P2_1/c", "property": "Seebeck coefficient against doping and temperature", "of": {"carriers": "holes"}, "method": {"name": "Boltzmann equation at a constant relaxation time, on r²SCAN's bands with spin–orbit coupling", "program": "The DFT code and BoltzTraP2 26.3.1", "known_error": "In our only tests with gaps over 1 eV in r²SCAN, on three oxides and TiCoSb, whose gaps reach 2.2 eV, it fell short of all 14 measured coefficients, typically by a third. Our checks add no k-points between the lines that a note describes, so a value can occasionally be off by several times what they show, above all where many bands cross near an edge, as in a supercell."}, "notes": ["Each mass is that of one parabolic band with as many holes and the same conductivity or Seebeck coefficient. Those are of the holes alone, and count the undoped crystal's own among them.", "The values without an axis are for grains of all orientations side by side. In so low a symmetry the axes are the conductivity's principal ones, which are found anew at each doping and temperature.", "While one sign of carrier conducts, the coefficient depends on how the relaxation time changes with energy, and not on its length. The second set of values has scattering in proportion to the density of states, which in doped crystals missed measurements by more, nearly always falling short, and sometimes had the wrong sign.", "Doping only moves the Fermi level in the static crystal's bands, which is crude at 10²¹ per cm³. Phonon drag and polarons are left out, and whether the crystal can be so doped or so heated isn't calculated.", "The remaining notes are on the crystal's structure and ground state.", "The gap in r²SCAN is typically 20 to 30% too narrow, by our tests."], "caution": "Some of these results are doubtful; see the notes after them.", "values": {"net_doping_per_cm3": [1e+18, 1e+19, 1e+20, 1e+21], "seebeck_coefficient_microvolt_per_K": {"300 K": [620, 424, 244, 110], "600 K": [742, 545, 349, 167], "900 K": [110, 568, 392, 199]}, "seebeck_coefficient_with_scattering_by_density_of_states_microvolt_per_K": {"300 K": [500, 304, 124, 35], "600 K": [637, 440, 247, 92], "900 K": [61, 493, 318, 141]}, "seebeck_coefficient_by_axis_microvolt_per_K": {"best conducting": {"300 K": [606, 409, 229, 102], "600 K": [733, 535, 340, 162], "900 K": [202, 568, 387, 195]}, "second": {"300 K": [651, 455, 270, 117], "600 K": [752, 554, 357, 167], "900 K": [-30, 562, 393, 197]}, "third": {"300 K": [614, 419, 245, 122], "600 K": [754, 556, 361, 180], "900 K": [192, 581, 405, 211]}}, "conductivity_over_relaxation_time_1e18_per_ohm_m_s": {"300 K": [0.014, 0.14, 1.3, 9.6], "600 K": [0.0092, 0.092, 0.9, 7.7], "900 K": [0.017, 0.071, 0.69, 6.2]}, "conductivity_over_relaxation_time_by_axis_1e18_per_ohm_m_s": {"best conducting": {"300 K": [0.024, 0.23, 2.1, 14], "600 K": [0.014, 0.14, 1.3, 11], "900 K": [0.022, 0.1, 1.0, 8.9]}, "second": {"300 K": [0.012, 0.12, 1.1, 10], "600 K": [0.009, 0.09, 0.89, 8.0], "900 K": [0.02, 0.071, 0.69, 6.3]}, "third": {"300 K": [0.0069, 0.068, 0.61, 4.8], "600 K": [0.0047, 0.047, 0.46, 4.1], "900 K": [0.0086, 0.038, 0.37, 3.5]}}, "undoped_seebeck_coefficient_microvolt_per_K": {"600 K": -397, "900 K": -302}, "undoped_seebeck_coefficient_with_scattering_by_density_of_states_microvolt_per_K": {"600 K": -282, "900 K": -320}, "undoped_seebeck_coefficient_by_axis_microvolt_per_K": {"best conducting": {"600 K": -601, "900 K": -413}, "second": {"600 K": -201, "900 K": -219}, "third": {"600 K": -308, "900 K": -210}}, "undoped_conductivity_over_relaxation_time_1e18_per_ohm_m_s": {"600 K": 0.0003, "900 K": 0.018}, "undoped_conductivity_over_relaxation_time_by_axis_1e18_per_ohm_m_s": {"best conducting": {"600 K": 0.0004, "900 K": 0.023}, "second": {"600 K": 0.00035, "900 K": 0.022}, "third": {"600 K": 0.00015, "900 K": 0.0086}}, "undoped_carriers_of_each_sign_per_cm3": {"600 K": 1e+16, "900 K": 7.7e+17}, "fermi_level_below_the_valence_band_top_eV": {"300 K": [-0.11, -0.05, 0.01, 0.1], "600 K": [-0.31, -0.19, -0.07, 0.07], "900 K": [-0.51, -0.35, -0.17, 0.02]}, "conductivity_mass_in_electron_masses": {"300 K": [2.0, 2.0, 2.2, 2.9], "600 K": [3.1, 3.1, 3.1, 3.6], "900 K": [4.0, 4.1, 4.1, 4.5]}, "seebeck_mass_in_electron_masses": {"300 K": [2.7, 2.7, 3.0, 4.1], "600 K": [3.5, 3.5, 3.5, 3.6], "900 K": [3.3, 3.3, 3.3, 3.2]}, "highest_power_factor_over_relaxation_time_1e10_W_per_m_K2_s": {"300 K": 12, "600 K": 22, "900 K": 25}, "doping_at_that_power_factor_per_cm3": {"300 K": 9e+20, "600 K": 9e+20, "900 K": 1e+21}, "seebeck_coefficient_at_that_power_factor_microvolt_per_K": {"300 K": 118, "600 K": 173, "900 K": 199}, "gap_of_these_bands_eV": 1.1}, "structure": {"cell": {"a": 7.006, "b": 8.467, "c": 6.78, "beta": 104.84}, "sites": [["Na", "4e", 0.23, 0.1317, 0.012], ["Au", "4e", 0.2831, 0.6311, 0.9937], ["Se", "4e", 0.0855, 0.6695, 0.253], ["Se", "4e", 0.4811, 0.0765, 0.7138]], "relaxed_in": "r²SCAN", "starting_structure": "a measured one from the Crystallography Open Database"}, "ground_state": {"method": "r²SCAN", "program": "dft", "energy_above_hull_meV_per_atom": 0, "magnetic_order": "none"}, "notes_on_the_results": {"notes": ["The undoped crystal's own electrons and holes change the coefficient by 10 μV/K or more up to 10¹⁹ per cm³ at 900 K, and the second set's often at heavier doping and lower temperature too. Those values hang on the gap, and on giving electrons and holes the same relaxation time. r²SCAN usually makes a gap too narrow.", "The bands have a gap of 1.10 eV, against a gap of 1.13 eV without spin–orbit coupling.", "Within 0.3 eV of their top, the valence bands have maxima at Γ (one valley), at a point near k = (0.03, 0, −0.15) (2 valleys, 0.13 eV lower), at a point near k = (0, 0.5, 0.33) (2 valleys, 0.21 eV lower), at the zone-boundary point k = (0.5, 0.5, 0) (one valley, 0.24 eV lower) and further off at other points. Here k is in the reciprocal axes of the conventional cell. Valleys with a barrier of under 15 meV between them count as one. Where two bands cross, the interpolation can make the crossing look like a valley.", "The sums count the calculated bands' states within 1.2 eV of the band edges, with BoltzTraP2's limit on the Fermi function's argument (fd._FD_XMAX) set to 60. For the second set, our script finds the mean squared velocity at each energy in bins of 0.005 meV, on up to eight randomly shifted k-meshes.", "BoltzTraP2 interpolated the bands from 1,080 k-points that symmetry leaves distinct, and misses further points near the edges by about 1 meV. The crystal's lattice planes lie up to 8.5 Å apart, so each k-point near a band edge was put on a line of 16 across the zone, at right angles to those planes. As a check, the sums were repeated with lines of half as many, and with a Fourier series that is smoother from one line to the next, each time with other random shifts. That changes the given tables of Seebeck coefficients and conductivities by 2% or less, with a coefficient's size taken as at least 86 μV/K and at most 500.", "The undoped values hang on the gap, and the coefficient above all on the assumption that electrons and holes have the same relaxation time. At 600 K they hold only for a perfect crystal, since a real one's defects can outnumber so few carriers. At 300 K so few carriers cross the gap that they aren't given.", "The highest power factor is sought among the dopings of 10¹⁷ to 10²¹ per cm³ that give the coefficient the carriers' own sign, and leave the Fermi level within 0.5 eV of the gap. At 900 K it is still rising at one of those limits.", "The remaining notes are on the crystal's structure and ground state.", "Learned potentials relaxed some other structures of this formula and put them higher, and DFT didn't calculate them, so one may still be lower."]}, "run_times": {"this_property": ["r²SCAN+SOC single point with band energies, 5 runs (16 atoms, 36 k-points): from 24 s (bands at 40 k-points) to 2.4 min (bands at 119 k-points) on 16 vCPUs, summing to 8.0 min.", "r²SCAN+SOC single point with band energies, 4 runs (16 atoms, 36 k-points): from 99 s (bands at 148 k-points) to 7.2 min (bands at 149 k-points) on 16 vCPUs (Intel Xeon), summing to 14 min.", "BoltzTraP2, band interpolation and Boltzmann transport, 3 runs (16 atoms, 14 bands): from 10 s (872 irreducible k-points) to 19 s (1,080 irreducible k-points) on 4 vCPUs (AMD EPYC), summing to 44 s.", "BoltzTraP2, band interpolation and search for valleys (16 atoms, 14 bands, 492 irreducible k-points): 2 s on 4 vCPUs (Intel Xeon).", "Together these used 5.9 vCPU-hours."]}}